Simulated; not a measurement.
{"formula": "Ho4NiGa12", "space_group": "Im-3m", "property": "plasma frequency and Fermi velocity", "method": {"name": "r²SCAN", "program": "Our DFT code and BoltzTraP2 26.3.1", "known_error": "In our tests on 28 metals, its plasma frequencies missed the measured ones by 13% in the median and were mostly too high, most of all in the magnets Fe and FeSn, at 1.7 and 2.6 times the measured."}, "notes": ["BoltzTraP2 interpolated the bands from 3276 irreducible k-points. The sums over the Fermi surface are at 300 K, without spin–orbit coupling. The plasma frequency is Drude's, unscreened. All electrons are taken to have one mean free path λ, which isn't calculated. Correlations that make electrons heavier are left out.", "The remaining notes are on the crystal's structure and ground state.", "Ho is calculated as trivalent, with its 4f electrons held in the core, so their moment and levels are left out. Its PAW file is pslibrary's, regenerated with an added f projector that was set by agreement with VASP."], "values": {"plasma_frequency_eV": 3.37, "rms_fermi_velocity_1e5_m_per_s": 6.43, "resistivity_times_mean_free_path_1e-16_ohm_m2": 30.0}, "structure": {"cell": {"a": 8.475}, "sites": [["Ho", "8c", 0.25, 0.25, 0.25], ["Ni", "2a", 0, 0, 0], ["Ga", "12d", 0.25, 0, 0.5], ["Ga", "12e", 0.2878, 0, 0]], "relaxed_in": "r²SCAN", "starting_structure": "a calculated one from the Materials Project"}, "ground_state": {"method": "r²SCAN", "program": "our DFT code", "energy_above_hull_meV_per_atom": 4, "magnetic_order_without_4f_moments": "none"}, "notes_on_the_results": {"notes": ["On their own k-mesh, these sums have 0.19 states per eV and atom at the Fermi level."]}, "run_times": {"this_property": ["Our DFT code, r²SCAN single point with band energies (17 atoms, 6×6×6 k-mesh, bands at 20 k-points): 21 s on 4 vCPUs (AMD EPYC).", "Our DFT code, r²SCAN single point with band energies, 13 runs (17 atoms, 6×6×6 k-mesh): from 11 s (bands at 35 k-points) to 1.9 min (bands at 1,638 k-points) on 16 vCPUs (AMD EPYC), summing to 9.6 min.", "BoltzTraP2, band interpolation and Boltzmann transport, 6 runs (17 atoms, 6 bands): from 5 s (20 irreducible k-points) to 35 s (1,240 irreducible k-points) on 4 vCPUs (AMD EPYC), summing to 79 s.", "BoltzTraP2, band interpolation and Boltzmann transport (17 atoms, 6 bands, 3,276 irreducible k-points): 2.4 min on 32 vCPUs (AMD EPYC).", "Together these used 3.9 vCPU-hours."]}}